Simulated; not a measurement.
{"formula": "Li3Ag3CuF8", "space_group": "C2/m", "property": "band gap", "method": {"name": "HSE06, without phonons or spin–orbit coupling", "program": "dft", "known_error": "In our tests on 44 magnetic insulators of 3d metals, HSE06 missed the measured gap, mostly an edge of absorption, by 0.7 eV on average, and was usually too wide."}, "notes": ["Whether the gap is direct is judged in the zone of the magnetic cell, which is twice as large as the crystal's primitive cell and folds its bands.", "Excitations within a partly filled d shell can absorb light far below this gap.", "The remaining notes are on the crystal's structure and ground state.", "r²SCAN can choose the wrong magnetic order, or give one to a crystal that really has none."], "caution": "The crystal's structure or ground state is in some doubt; see the notes after the results.", "structure": {"cell": {"a": 10.112, "b": 6.005, "c": 7.121, "beta": 124.86}, "sites": [["Li", "2a", 0, 0, 0], ["Li", "4e", 0.25, 0.25, 0], ["Ag", "2d", 0, 0.5, 0.5], ["Ag", "4f", 0.25, 0.25, 0.5], ["Cu", "2b", 0, 0.5, 0], ["F", "4i", 0.2441, 0, 0.1823], ["F", "4i", 0.274, 0, 0.8188], ["F", "8j", 0.0079, 0.2429, 0.8098]], "relaxed_in": "r²SCAN", "starting_structure": "a calculated one from the Alexandria database"}, "values": {"band_gap_eV": 3.59, "gap_type": "direct", "least_direct_gap_eV": 3.59, "sizes_of_the_largest_moments_within_atomic_spheres_μB": {"Cu": 0.82}}, "ground_state": {"method": "r²SCAN", "program": "dft", "energy_above_hull_meV_per_atom": 42, "band_gap_eV": 1.23, "magnetic_order": "antiferromagnetic", "kind_of_order_is_decided_in_this_method": false}, "notes_on_the_results": {"notes": ["The remaining notes are on the crystal's structure and ground state.", "The magnetic order is undecided, since the lowest states are too close to rank with confidence.", "The gap depends on the order: in r²SCAN and on the same k-points, another state, with a net moment of 1.0 μB per formula unit, has a gap that is 0.17 eV narrower."]}, "run_times": {"this_property": ["HSE06 single point with band energies (30 atoms, 24 k-points, bands at 5 k-points, spin-polarised): 3.2 min on 16 vCPUs (Intel Xeon)."]}}